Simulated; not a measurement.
{"formula": "HgGa2S4", "space_group": "I-4", "property": "relaxed structure and ground state", "method": {"name": "r²SCANh", "program": "dft", "in_general": "The crystal is relaxed with density functional theory in a plane-wave PAW code, using r²SCANh, a hybrid of r²SCAN with a tenth of exact exchange, with spin. DFT starts from a learned potential's guess (PET-MAD or PET-OMat) where that lies near the starting structure, and from the starting structure too where the guess goes far. A few collinear magnetic orders are tried wherever a moment survives, and the relaxation keeps the starting symmetry unless such an order lowers it. All this is at 0 K, for perfectly ordered crystals, without zero-point energy, spin–orbit coupling, a Hubbard U or long-range dispersion forces. Here r²SCAN relaxes each crystal first and searches its magnetic orders. r²SCANh then relaxes it again on a coarser k-mesh, and its energy is corrected to the usual mesh by the change that r²SCAN shows between the two. That leaves an error of about 2 meV per atom in an insulator, and up to 20 in a metal. Where both functionals give a crystal no moments and a gap of over 0.15 eV, and r²SCAN shows that the coarser mesh displaces its structure, that is corrected in the same way."}, "structure": {"cell": {"a": 5.579, "c": 10.255}, "sites": [["Hg", "2a", 0, 0, 0], ["Ga", "2b", 0, 0, 0.5], ["Ga", "2c", 0, 0.5, 0.25], ["S", "8g", 0.2318, 0.2264, 0.6359]], "relaxed_in": "r²SCANh", "starting_structure": "a measured one from the Crystallography Open Database", "before_relaxation": {"space_group": "I-4", "cell": {"a": 5.511, "c": 10.239}, "sites": [["Hg", "2a", 0, 0, 0], ["Ga", "2b", 0, 0, 0.5], ["Ga", "2c", 0, 0.5, 0.25], ["S", "8g", 0.2282, 0.2325, 0.6374]]}}, "values": {"volume_Å3_per_atom": 22.8, "density_g_per_cm3": 4.87, "formation_energy_eV_per_atom": -0.707, "band_gap_eV": 2.68, "least_direct_gap_eV": 2.68, "magnetic_order": "none"}, "measured": ["Measured at an unlisted temperature: a = 5.511 Å and c = 10.239 Å (Schwer and Krämer, Zeitschrift für Kristallographie 190, 103, 1990; COD 8104319). The relaxed volume is 2.6% larger. In the measured cell, the relaxed fractional coordinates put every atom within 0.05 Å of its measured place."], "notes_on_the_results": {"notes": ["Relaxed HgGa₂S₄: space group I-4, 7 atoms in the primitive cell, 22.80 Å³ per atom, 4.87 g/cm³", "Neighbours: Hg has 4 S at 2.55 Å [HgS₄ tetrahedron, angles 107 to 114°]. Ga1 has 4 S at 2.28 Å [GaS₄ tetrahedron, angles 105 to 112°]. Ga2 has 4 S at 2.28 Å [GaS₄ tetrahedron, angles 105 to 118°]. S has 2 Ga at 2.28 Å (112° apart) and 1 Hg at 2.55 Å. The shortest Hg–Ga distance is 3.79 Å and Ga–Ga 3.79 Å.", "Formation energy: −0.707 eV per atom, from bcc Hg (space group Im-3m; r²SCANh puts this form 12 meV per atom lower than α-Hg), α-Ga (space group Cmce) and orthorhombic S₈ (space group Fddd).", "Magnetism: no moments.", "r²SCAN had relaxed the crystal to 22.89 Å³ per atom.", "Band gap (r²SCANh): 2.68 eV, direct, at Γ. On this structure r²SCAN's gap is 2.08 eV, and direct."]}, "run_times": {"this_calculation": ["r²SCAN single point, 4 runs (7 atoms): from 7 s (4×4×4 k-mesh, spin-polarised) to 17 s (245 k-points) on 4 vCPUs (AMD EPYC), summing to 43 s.", "r²SCAN relaxation (7 atoms, 4×4×4 k-mesh, 4 steps): 11 s on 4 vCPUs (AMD EPYC).", "r²SCANh relaxation (7 atoms, 32 k-points, 3 steps): 12 s on 16 vCPUs (AMD EPYC).", "r²SCAN single point with band energies, 2 runs (7 atoms, 4×4×4 k-mesh): 8 s (bands at 18 k-points) and 22 s (bands at 80 k-points) on 4 vCPUs (AMD EPYC).", "r²SCANh single point with band energies (7 atoms, 4×4×4 k-mesh, bands at 1 k-point): 22 s on 16 vCPUs (AMD EPYC).", "Together these used 15 vCPU-minutes."]}}